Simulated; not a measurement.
{"formula": "Ti2PS10", "space_group": "P2_12_12", "property": "band gap under pressure", "method": {"name": "r²SCAN+rVV10, from cells of slightly less and more volume with the shape and atoms relaxed, at 0 K", "program": "dft", "known_error": "In our tests of r²SCAN on nine mostly stiff crystals without moments, the gap's dE/d ln V was on average 1.0 eV from the measured one and its dE/dP 7 meV per GPa, though a soft crystal's error per GPa can be many times that."}, "notes": ["Its molecules, chains or layers are only weakly bound to one another, so the modulus, and any slope per GPa, is rough."], "caution": "Some of these results are doubtful; see the notes after them.", "structure": {"cell": {"a": 13.092, "b": 13.19, "c": 7.198}, "sites": [["Ti", "4c", 0.0727, 0.2384, 0.4281], ["Ti", "4c", 0.201, 0.7521, 0.4262], ["P", "4c", 0.0593, 0.6595, 0.1102], ["S", "4c", 0.0603, 0.6212, 0.389], ["S", "4c", 0.0661, 0.8205, 0.6437], ["S", "4c", 0.0686, 0.8828, 0.3829], ["S", "4c", 0.072, 0.5323, 0.9334], ["S", "4c", 0.0688, 0.2605, 0.0719], ["S", "4c", 0.1456, 0.3515, 0.6677], ["S", "4c", 0.1708, 0.1114, 0.5986], ["S", "4c", 0.1925, 0.731, 0.0677], ["S", "4c", 0.1982, 0.3789, 0.405], ["S", "4c", 0.2265, 0.1361, 0.3365]], "relaxed_in": "r²SCAN+rVV10", "starting_structure": "a guess, made by putting other elements into another crystal's structure, and relaxing or resizing it with learned potentials"}, "values": {"gap_slope_with_pressure_meV_per_GPa": -3.3, "gap_slope_with_log_volume_eV": 0.04, "least_direct_gap_slope_with_log_volume_eV": 0.26, "hydrostatic_bulk_modulus_GPa": 13.4}, "ground_state": {"method": "r²SCAN+rVV10", "program": "dft", "energy_above_hull_meV_per_atom": 8, "band_gap_eV": 0.93, "magnetic_order": "none"}, "notes_on_the_results": {"notes": ["With 2% less and more volume (steps of 0.02 in ln V), and the shape and atoms relaxed, the pressure changes by +0.29 and −0.24 GPa, which is a bulk modulus of 13.4 GPa. Each 1% of volume changes a by 0.05%, b by 0.47% and c by 0.49%.", "The r²SCAN+rVV10 gap changes by 0 meV when squeezed and by +2 meV when stretched, so dE/d ln V is 0.04 eV and dE/dP is −3.3 meV per GPa. The two sides differ, so that slope is rough.", "The least direct gap changes by −5 meV when squeezed and by +6 meV when stretched, so its dE/d ln V is 0.26 eV and its dE/dP is −19.3 meV per GPa.", "A slope of under 1 eV in the volume is within the method's error, so even its sign is unsure.", "The remaining notes are on the crystal's structure and ground state.", "At its size, the gap in r²SCAN+rVV10 is typically 20 to 40% too narrow, by our tests, and can be under half the real one."]}, "run_times": {"this_property": ["r²SCAN+rVV10 relaxation in a fixed cell, 6 runs (52 atoms, 32 k-points): from 39 s (3 steps) to 2.2 min (7 steps) on 16 vCPUs (AMD EPYC), summing to 7.3 min.", "r²SCAN+rVV10 single point with band energies, 3 runs (52 atoms, 24 k-points, bands at 9 k-points): 17 to 27 s each on 16 vCPUs (AMD EPYC), summing to 65 s.", "Together these used 2.2 vCPU-hours."]}}